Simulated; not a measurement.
{"series": "CH2CCHC* + O* → CHCCHC* + OH*, on the clean faces of conductors", "what_changes": "the face", "about": "These values are gathered from the members' own records, and the series may have further members that aren't given here. A pair of members is compared in the methods that have both. The methods disagree on it if two put it in opposite orders, each by more than any stated margin, and it's otherwise too close to tell if one is within that margin. Signs are counted likewise. A percentage is null where the mean size is within the margin. Agreement between methods doesn't show that they're right.", "quantities": [{"quantity": "the reaction's energy, in eV", "methods_and_checks": ["Plane-wave PAW DFT. rev-vdW-DF2 made the structures and vibrations, from starts that learned potentials proposed, and r²SCAN+rVV10, optB88-vdW and RPBE are single points on those structures. optB88-vdW is close kin to rev-vdW-DF2, so their agreement shows little, and RPBE has no dispersion, so it binds large fragments too weakly. A star marks what is adsorbed. Each fragment is alone in its cell on a clean face, where a film that grows is crowded and rough. Energies are electronic, with no zero-point energy unless they say so. Against 9 binding energies of H, O and small molecules on Ru, Rh and Ir, derived from measurements, the mean absolute error was 0.33 eV (29% of the mean size) in rev-vdW-DF2, 0.49 (43%) in r²SCAN+rVV10, 0.33 (29%) in optB88-vdW and 0.29 (25%) in RPBE. In rev-vdW-DF2, all of them were too strong. RPBE's error is mostly that of NH₃ and two alkanes, which it binds too weakly or not at all. In rev-vdW-DF2, 7 differences between them of over 0.2 eV (0.61 on average) were 25% off, and 100% had the right sign. So rev-vdW-DF2 missed our pass mark (0.2 eV and 25%, with differences under 50% off and 85% right in sign). Trends between faces are barely tested. No measured case had a halogen, a precursor or a large ligand, or was on Mo or a compound."], "members": [{"member": "Ir(111)", "rev-vdW-DF2": 0.45, "r²SCAN+rVV10": 0.41, "optB88-vdW": 0.52, "RPBE": 0.45}, {"member": "Rh(111)", "rev-vdW-DF2": 0.3, "r²SCAN+rVV10": 0.22, "optB88-vdW": 0.38, "RPBE": 0.4}, {"member": "Ru(0001)", "rev-vdW-DF2": 0.46, "r²SCAN+rVV10": 0.46, "optB88-vdW": 0.53, "RPBE": 0.48}], "agreement": {"margin": 0.05, "all methods but RPBE": {"on_each_member's_sign": {"agree": 3, "disagree": 0}, "on_each_pair's_order": {"agree": 2, "disagree": 0, "too_close_to_tell": 1}}, "all methods": {"on_each_member's_sign": {"agree": 3, "disagree": 0}, "on_each_pair's_order": {"agree": 1, "disagree": 0, "too_close_to_tell": 2}}, "r²SCAN+rVV10 against rev-vdW-DF2": {"on_each_member's_sign": {"agree": 3, "disagree": 0}, "on_each_pair's_order": {"agree": 2, "disagree": 0, "too_close_to_tell": 1}, "mean_difference": -0.04, "mean_absolute_difference_as_percent_of_the_mean_size": 9.9, "mean_absolute_difference_in_changes_between_members_as_percent_of_their_mean_size": 50.0}, "optB88-vdW against rev-vdW-DF2": {"on_each_member's_sign": {"agree": 3, "disagree": 0}, "on_each_pair's_order": {"agree": 2, "disagree": 0, "too_close_to_tell": 1}, "mean_difference": 0.0733, "mean_absolute_difference_as_percent_of_the_mean_size": 18.2, "mean_absolute_difference_in_changes_between_members_as_percent_of_their_mean_size": 6.3}, "RPBE against rev-vdW-DF2": {"on_each_member's_sign": {"agree": 3, "disagree": 0}, "on_each_pair's_order": {"agree": 1, "disagree": 0, "too_close_to_tell": 2}, "mean_difference": 0.04, "mean_absolute_difference_as_percent_of_the_mean_size": 9.9, "mean_absolute_difference_in_changes_between_members_as_percent_of_their_mean_size": 62.5}}}, {"quantity": "the barrier, as the rise from the reactants to the highest of them, the top and the products, in eV", "methods_and_checks": ["Plane-wave PAW DFT. rev-vdW-DF2 made the structures and vibrations, from starts that learned potentials proposed, and r²SCAN+rVV10, optB88-vdW and RPBE are single points on those structures. optB88-vdW is close kin to rev-vdW-DF2, so their agreement shows little, and RPBE has no dispersion, so it binds large fragments too weakly. A star marks what is adsorbed. Each fragment is alone in its cell on a clean face, where a film that grows is crowded and rough. Energies are electronic, with no zero-point energy unless they say so. Against 15 barriers of small molecules on Ru, Rh, Ir and NiAl, derived from measurements (three are those of functionals that match molecular beams, one of them RPBE), the mean absolute error was 0.41 eV (46% of the mean size) in rev-vdW-DF2, 0.50 (55%) in r²SCAN+rVV10, 0.35 (39%) in optB88-vdW and 0.16 (18%) in RPBE. On average rev-vdW-DF2 put the 7 from the gas 0.56 eV (77%) too low, the 5 splittings on the surface 0.29 eV (31%) too low and the 3 recombinations 0.28 eV (22%) too high. In rev-vdW-DF2, 29 differences between them of over 0.2 eV (0.87 on average) were 58% off, and 86% had the right sign. So rev-vdW-DF2 missed our pass mark (0.2 eV and 25%, with differences under 50% off and 85% right in sign). RPBE met it. Trends between faces are barely tested. No measured case had a halogen, a precursor or a large ligand, or was on Mo or a silicide."], "members": [{"member": "Ir(111)", "rev-vdW-DF2": 1.56, "r²SCAN+rVV10": 1.71, "optB88-vdW": 1.58, "RPBE": 1.51}, {"member": "Rh(111)", "rev-vdW-DF2": 1.54, "r²SCAN+rVV10": 1.67, "optB88-vdW": 1.59, "RPBE": 1.59}, {"member": "Ru(0001)", "rev-vdW-DF2": 1.54, "r²SCAN+rVV10": 1.6, "optB88-vdW": 1.64, "RPBE": 1.6}], "agreement": {"margin": 0.05, "all methods but RPBE": {"on_each_member's_sign": {"agree": 3, "disagree": 0}, "on_each_pair's_order": {"agree": 0, "disagree": 1, "too_close_to_tell": 2}}, "all methods": {"on_each_member's_sign": {"agree": 3, "disagree": 0}, "on_each_pair's_order": {"agree": 0, "disagree": 1, "too_close_to_tell": 2}}, "r²SCAN+rVV10 against rev-vdW-DF2": {"on_each_member's_sign": {"agree": 3, "disagree": 0}, "on_each_pair's_order": {"agree": 0, "disagree": 0, "too_close_to_tell": 3}, "mean_difference": 0.113, "mean_absolute_difference_as_percent_of_the_mean_size": 7.3, "mean_absolute_difference_in_changes_between_members_as_percent_of_their_mean_size": null}, "optB88-vdW against rev-vdW-DF2": {"on_each_member's_sign": {"agree": 3, "disagree": 0}, "on_each_pair's_order": {"agree": 0, "disagree": 0, "too_close_to_tell": 3}, "mean_difference": 0.0567, "mean_absolute_difference_as_percent_of_the_mean_size": 3.7, "mean_absolute_difference_in_changes_between_members_as_percent_of_their_mean_size": null}, "RPBE against rev-vdW-DF2": {"on_each_member's_sign": {"agree": 3, "disagree": 0}, "on_each_pair's_order": {"agree": 0, "disagree": 0, "too_close_to_tell": 3}, "mean_difference": 0.02, "mean_absolute_difference_as_percent_of_the_mean_size": 3.4, "mean_absolute_difference_in_changes_between_members_as_percent_of_their_mean_size": null}}}]}